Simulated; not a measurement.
{"formula": "CaMoO3", "space_group": "P-1", "property": "relaxed structure and formation energy", "method": {"name": "r²SCAN+U (U = 2.7 eV on Mo)", "program": "our DFT code", "known_error": "On oxides and halides with a U in our tests, it missed measured formation enthalpies by 0.03 eV per atom and volumes by 1% on average. Its competing phases and elements may have used any of our builds. Put on one zero, their energies agreed within 0.13 meV per atom in nine of ten, but about one magnetic run in fifty ended in another state."}, "notes": ["The hull is built from a list of measured and predicted phases of these elements, in the same method. Most of those were relaxed by a learned potential and then loosely by DFT, which in a few left the potential's cell as it was.", "The energies of the metals with a U, and of O₂, F₂ and Cl₂, each have a shift that is fitted to measured formation enthalpies.", "A label such as Ca1 counts that element's sites, in the structure's order.", "The formation energy is relative to fcc Ca, Mo's fitted energy and O₂'s fitted energy.", "The relaxed crystal is itself among the listed phases, one from the Materials Project.", "In r²SCAN+U, our DFT code puts Mo₂O₃, of which our lists have no measured sample, 0.2 eV per Mo below a mixture of Mo and MoO₂, with the metal at its fitted energy. VASP, whose U acts on other orbitals, puts it 0.1 eV above. So the energy of a reaction in which trivalent Mo changes its valence is unsure by a few tenths of an eV per Mo, which can bear on the energy above the hull. The U also works against Mo–Mo bonds, and removes the pairs of MoO₂'s measured structure.", "Its gap is called direct or indirect in the zone of the magnetic cell, which is twice as large as the crystal's primitive cell and folds its bands.", "The gap in r²SCAN+U may be too narrow, but a U on Mo or W can also open a gap in a crystal that is really a metal.", "r²SCAN+U can choose the wrong magnetic order, or give one to a crystal that really has none."], "caution": "Some of these results are doubtful; see the notes after them.", "values": {"formation_energy_eV_per_atom": -2.633, "energy_above_hull_meV_per_atom": 0, "band_gap_eV": 1.15, "gap_is_direct": false, "least_direct_gap_eV": 1.19, "density_g_per_cm3": 5.08, "volume_Å3_per_atom": 12.04, "magnetic_order": "antiferromagnetic", "kind_of_order_is_decided_in_this_method": true, "net_moment_μB_per_formula_unit": 0.0, "dimensions_of_bonding": 3, "is_polar": false, "nearest_neighbours_Å": {"Mo–O": 1.92, "Ca–O": 2.3}, "neighbours": {"Ca1 and Ca2": "8 O at 2.30 to 2.81 Å [1 more O at 3.23 Å]", "Mo1": "6 O (2 at 1.92, 2 at 2.01 and 2 at 2.02 Å) [MoO₆ octahedron]", "Mo2 and Mo4": "6 O at 1.99 to 2.10 Å [MoO₆ octahedron]", "Mo3": "6 O (4 at 2.09 and 2 at 2.11 Å) [MoO₆ octahedron]", "O1 and O6": "2 Mo at 1.99 to 2.09 Å and 2 Ca at 2.30 to 2.39 Å", "O2, O3, O4 and O5": "2 Mo at 1.92 to 2.11 Å (148 to 150° apart) and 3 Ca at 2.35 to 2.81 Å"}, "shortest_distances_of_other_pairs_Å": {"Ca–Mo": 3.17, "Ca–Ca": 3.75, "Mo–Mo": 3.87}, "lowest_mixture_of_other_formulas": [{"formula": "Ca3Mo2O7", "space_group": "Cmc2_1", "share_of_atoms": 0.48, "formation_energy_eV_per_atom": -2.734, "structure_is_from": "the Materials Project"}, {"formula": "CaMo2O4", "space_group": "Pnma", "share_of_atoms": 0.28, "formation_energy_eV_per_atom": -2.387, "structure_is_from": "the Materials Project"}, {"formula": "CaMoO4", "space_group": "I4_1/a", "share_of_atoms": 0.24, "formation_energy_eV_per_atom": -2.662, "structure_is_from": "the Materials Project"}], "energy_above_that_mixture_meV_per_atom": -14}, "measured": ["Measured at an unlisted temperature, in space group Pnma: a = 5.582 Å, b = 7.780 Å and c = 5.451 Å (Journal of Solid State Chemistry 179, 1636, 2006; COD 1528660). The relaxed volume is 1.7% larger. The relaxed crystal is less symmetric than the measured one: its cell's shape differs by strains of up to 1.6%, and its atoms are displaced by up to 0.15 Å.", "Measurements find no magnetic order (for the crystal whose published structure has space group Pnma; quoted by Bakradze and Kuzmin, Materials, 2022).", "Measured on CaMoO3 (perovskite type, Pnma): density 5.171 g/cm³ (X-ray cell volume).", "Measured on CaMoO3 (Pnma): formation enthalpy -296 kcal/mol (298 K).", "Measured on CaMoO3 (Pnma): volume 11.84 Å³/atom (diffraction)."], "structure": {"cell": {"a": 5.436, "b": 5.628, "c": 7.87, "alpha": 89.78, "beta": 89.83, "gamma": 88.64}, "sites": [["Ca", "2i", 0.004, 0.5478, 0.2513], ["Ca", "2i", 0.4813, 0.0569, 0.2499], ["Mo", "1a", 0, 0, 0], ["Mo", "1b", 0, 0, 0.5], ["Mo", "1e", 0.5, 0.5, 0], ["Mo", "1h", 0.5, 0.5, 0.5], ["O", "2i", 0.102, 0.0376, 0.7547], ["O", "2i", 0.1924, 0.2905, 0.0524], ["O", "2i", 0.195, 0.2906, 0.4503], ["O", "2i", 0.2871, 0.8069, 0.046], ["O", "2i", 0.2978, 0.7947, 0.4474], ["O", "2i", 0.4074, 0.5384, 0.7438]], "relaxed_in": "r²SCAN+U (U = 2.7 eV on Mo)", "before_relaxation": {"source": "a calculated one from the Materials Project", "space_group": "P-1", "cell": {"a": 5.505, "b": 5.73, "c": 7.986, "alpha": 89.8, "beta": 89.89, "gamma": 89.27}, "sites": [["Ca", "2i", 0.0099, 0.5482, 0.2517], ["Ca", "2i", 0.4862, 0.0558, 0.2506], ["Mo", "1a", 0, 0, 0], ["Mo", "1b", 0, 0, 0.5], ["Mo", "1e", 0.5, 0.5, 0], ["Mo", "1h", 0.5, 0.5, 0.5], ["O", "2i", 0.102, 0.0417, 0.7553], ["O", "2i", 0.1899, 0.291, 0.0568], ["O", "2i", 0.1934, 0.2938, 0.4476], ["O", "2i", 0.2885, 0.8097, 0.0478], ["O", "2i", 0.3015, 0.8001, 0.4439], ["O", "2i", 0.3984, 0.5399, 0.743]]}}, "notes_on_the_results": {"notes": ["DFT reaches this structure both by itself and after a learned potential has taken the relaxation's first steps. No distortion of lower symmetry was looked for, except any that an order of spins or orbitals brings, so the crystal may be unstable against one.", "Through its 8 O, each Ca shares faces with 2 Mo, edges with 4 Ca and 4 Mo, and corners with 6 Ca and 2 Mo. Through its 6 O, each Mo shares faces with 2 Ca, edges with 4 Ca, and corners with 2 Ca and 6 Mo (Mo–O–Mo 146 to 150°).", "Another structure of this formula, one from the Materials Project in space group P2_1/c, lies 3 meV per atom below the crystal, which counts as a tie, and has nearly the same volume.", "Occupations of the d shells' natural orbitals, out of 1 for each spin, with U = 2.7 eV on Mo: Mo1, majority 0.97, 0.41, 0.40, 0.36, 0.35 and minority 0.37 × 2, 0.31, 0.29, 0.23; Mo2, majority 0.97, 0.95, 0.37, 0.34, 0.32 and minority 0.33, 0.31, 0.24, 0.18, 0.17; Mo3, majority 0.97, 0.95, 0.93, 0.30, 0.29 and minority 0.27, 0.26, 0.15, 0.13, 0.12; Mo4, majority 0.97, 0.95, 0.37, 0.33, 0.31 and minority 0.33, 0.31, 0.24, 0.20, 0.17.", "The electrons with a U may settle in several states, and this is the lowest that a search found in this cell."]}, "run_times": {"relaxation_and_ground_state": ["The learned potential PET-MAD, first guess at the structure, which DFT may not use (20 atoms): 12 s on 4 vCPUs (Intel Xeon).", "Our DFT code, r²SCAN+U single point, 43 runs: from 8 s (20 atoms, 36 k-points, spin-polarised) to 43 s (20 atoms, 192 k-points, spin-polarised) on 16 vCPUs, summing to 17 min.", "Our DFT code, r²SCAN+U search for the lowest filling of the orbitals, 2 runs (20 atoms, 12 k-points, spin-polarised, light settings): 4.2 to 4.3 min each on 4 vCPUs (AMD EPYC).", "Our DFT code, r²SCAN+U search for the lowest filling of the orbitals (40 atoms, 8 k-points, spin-polarised, light settings): 20 s on 16 vCPUs (AMD EPYC).", "Our DFT code, r²SCAN+U relaxation, 5 runs (spin-polarised): from 33 s (20 atoms, 168 k-points, 2 steps) to 88 s (40 atoms, 90 k-points, 2 steps) on 16 vCPUs, summing to 4.4 min.", "Our DFT code, r²SCAN+U single point with band energies, 2 runs (40 atoms, 90 k-points, spin-polarised): 85 s (bands at 52 k-points) and 1.9 min (bands at 89 k-points) on 16 vCPUs (AMD EPYC).", "Together these used 7.3 vCPU-hours."]}}